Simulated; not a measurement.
{"formula": "Sr2LaNbO6", "space_group": "P2_1/c", "property": "Bader charges", "method": {"name": "r²SCAN, with Bader's analysis of the density", "program": "our DFT code", "known_error": "In our tests on over 100 crystals, our DFT code's and VASP's mean charges of an element differed by 0.01 e in the median, and by about 0.3 e at most, in perchlorates, where our DFT code's match a calculation with all the electrons."}, "notes": ["A Bader charge is not an oxidation state: in a salt it's usually smaller, and in an alloy it also counts how the atoms share the space.", "Our own script averages the atoms' charges, and gives any maximum of the density on a bond between two like atoms of a non-metal or metalloid to those atoms.", "The remaining notes are on the crystal's structure and ground state.", "In a wide-gap oxide of Ti, V, Nb, Ta, Mo or W, the gap in r²SCAN is typically 0 to 15% below the measured edge of absorption, by our tests."], "caution": "The crystal's structure or ground state is in some doubt; see the notes after the results.", "structure": {"cell": {"a": 5.887, "b": 6.072, "c": 10.249, "beta": 124.71}, "sites": [["Sr", "4e", 0.2609, 0.0475, 0.7475], ["La", "2a", 0, 0, 0], ["Nb", "2d", 0.5, 0, 0.5], ["O", "4e", 0.1738, 0.042, 0.2749], ["O", "4e", 0.2743, 0.6825, 0.0484], ["O", "4e", 0.3832, 0.2281, 0.0606]], "relaxed_in": "r²SCAN", "starting_structure": "a calculated one from the Alexandria database"}, "values": {"mean_charges_e": {"Sr": 1.61, "La": 2.1, "Nb": 2.87, "O": -1.37}, "mean_basin_volumes_Å3": {"Sr": 16.9, "La": 18.2, "Nb": 9.0, "O": 14.9}}, "ground_state": {"method": "r²SCAN", "program": "our DFT code", "energy_above_hull_meV_per_atom": 16, "magnetic_order": "none"}, "notes_on_the_results": {"notes": ["The remaining notes are on the crystal's structure and ground state.", "Learned potentials relaxed some other structures of this formula and put them higher, and DFT didn't calculate them, so one may still be lower."]}, "run_times": {"this_property": ["Our DFT code, r²SCAN single point with Bader charges (20 atoms, 140 k-points): 11 s on 16 vCPUs (AMD EPYC)."]}}